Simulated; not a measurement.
{"formula": "ScCrRh4In2", "space_group": "P4/mmm", "property": "magnetocrystalline anisotropy and orbital moments", "method": {"name": "r²SCAN with spin–orbit coupling, in the projected form, by second variation, summed by tetrahedra", "program": "dft", "known_error": "On 20 ferromagnetic metals in our tests, given their measured structures and orders, it had the measured easy direction for 16 and the anisotropy constant within a factor of two for 10, but another order can reverse its sign. r²SCAN has no unique form for spins that can tilt. On 60 random magnets with small cells, in the DFT code but with smearing, older PAW data and coarser k-meshes, the spin–orbit part in its multicollinear form, which we trust less, differed from the projected form's by a median of 21%, and had the other sign for 6. In the projected form, second variation came within 10% of self-consistent runs for 56 of the 58 of those that had both."}, "notes": ["In the calculated order, spins are opposed in half of the Cr–Cr pairs at 4.48 Å and in all at 6.29 Å. The real crystal's pattern can be another.", "The anisotropy is for 0 K, and includes the dipolar energy. We haven't tested the orbital moments against measurements.", "The remaining notes are on the crystal's structure and ground state.", "r²SCAN puts the magnetic metals Cr, Fe and Co too low in energy beside many of their compounds, so one that has been made can seem unstable, most of all where that element is among its competing phases.", "r²SCAN can give a metal moments that are too large, or that the real one lacks, and can choose the wrong order."], "values": {"anisotropy_constant_MJ_per_m3": 0.5, "anisotropy_energy_meV_per_magnetic_atom": 0.4, "easy_axis": "c", "hard_axis": "b", "direction_is_clear_of_the_k_point_error": true, "orbital_moments_μB": {"spins along c": {"Cr": 0.031, "Rh": 0.015}, "spins along a": {"Cr": 0.022, "Rh": 0.004}}}, "structure": {"cell": {"a": 4.476, "c": 6.292}, "sites": [["Sc", "1a", 0, 0, 0], ["Cr", "1d", 0.5, 0.5, 0.5], ["Rh", "4i", 0, 0.5, 0.2576], ["In", "1b", 0, 0, 0.5], ["In", "1c", 0.5, 0.5, 0]], "relaxed_in": "r²SCAN", "starting_structure": "a calculated one from the Open Quantum Materials Database"}, "ground_state": {"method": "r²SCAN", "program": "dft", "energy_above_hull_meV_per_atom": 3, "magnetic_order": "antiferromagnetic"}, "notes_on_the_results": {"notes": ["Spin–orbit coupling is added to the collinear state by second variation. In r²SCAN the spin moments within atomic spheres are Cr ±3.20 μB.", "The easiest direction is c. Spins along a cost 0.395 meV per magnetic atom more, and along b, the hardest, 0.935. The barrier between the first two is K = 0.50 MJ/m³, to within about 0.05 from the k-points and how they are summed. The order has less symmetry than the crystal, and this is for the domain whose spins are reversed by the shortest step along b and kept by that along a.", "In meV per magnetic atom, the energy along a less that along c is made of +0.337 from spin–orbit coupling in second variation with smearing, +0.075 from removing the smearing and −0.017 from the dipolar fields between the atoms (without a sample's shape). Half the change in each element's spin–orbit energy is Sc −0.003, Cr −0.089, Rh +0.459, In −0.031. That splits what two elements cause together equally between them, and would add up to the first part if second order were exact.", "Orbital moments are means over a site's atoms, projected on orthogonalised (Löwdin) atomic orbitals, in second variation, and positive where parallel to the atom's spin.", "The dipolar part is summed over the spin density of the run without spin–orbit coupling. It leaves out each atom's field on itself, taking an atom to be all the points that lie nearest to it.", "In its projected form, r²SCAN sees the spin density only along the direction that is being tested, so a tilt of the spins away from that direction has no exchange field.", "The finest k-mesh has 1,200 points. The directions' energies are summed on it by tetrahedra, which have no smearing but converge more slowly with the k-mesh. The density, the spin and orbital moments and the elements' shares have a Gaussian smearing of 0.1 eV. The PAW data and the cutoff, of 528 eV, are the defaults of the DFT code."]}, "run_times": {"this_property": ["r²SCAN single point (16 atoms, 150 k-points, spin-polarised): 70 s on 8 vCPUs (Intel Xeon).", "NumPy and SciPy, dipolar sum over the spin density: 14 s on 8 vCPUs (Intel Xeon).", "r²SCAN single point with force-theorem magnetic anisotropy, continued from the converged state (16 atoms, 150 k-points, 1,200-point k-mesh for the non-self-consistent bands, spin-polarised): 10 min on 8 vCPUs (Intel Xeon).", "Together these used 92 vCPU-minutes."]}}